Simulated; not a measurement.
{"formula": "MgAu4Ga", "space_group": "Cmmm", "property": "Mössbauer parameters", "of": {"nucleus": "197Au"}, "method": {"name": "r²SCAN", "program": "dft", "known_error": "Those of linear gold(I) were 11 to 38% too small, and those of square-planar gold(III) up to 1.9 mm/s off, most of all where the measured one is near zero."}, "notes": ["Spin–orbit coupling is left out, which can move the gradients at and beside Au. In our tests it moved some heavy elements' by next to nothing, and Bi's in Bi₂Se₃ by over half."], "values": {"sites": {"Au1": {"isomer_shift_mm_per_s": null, "quadrupole_splitting_mm_per_s": -1.69, "Vzz_1e21_V_per_m2": -15.9, "asymmetry": 0.14, "Vzz_axis": "along b (along its bonds to Au and Mg)"}, "Au2": {"isomer_shift_mm_per_s": null, "quadrupole_splitting_mm_per_s": -1.13, "Vzz_1e21_V_per_m2": -10.5, "asymmetry": 0.27, "Vzz_axis": "along b (along its bonds to Au and Ga)"}}}, "structure": {"cell": {"a": 4.784, "b": 8.945, "c": 4.809}, "sites": [["Mg", "2a", 0, 0, 0], ["Au", "4i", 0, 0.3412, 0], ["Au", "4j", 0, 0.1586, 0.5], ["Ga", "2c", 0.5, 0, 0.5]], "relaxed_in": "r²SCAN", "starting_structure": "a calculated one from the Alexandria database"}, "ground_state": {"method": "r²SCAN", "program": "dft", "energy_above_hull_meV_per_atom": 58, "magnetic_order": "none"}, "notes_on_the_results": {"notes": ["The parameters are for atoms at rest. Velocities are for the γ ray of 77.3 keV. The splitting has the sign of eQVzz, for the ground level's tabulated quadrupole moment Q of +547 mb (Stone, IAEA, INDC(NDS)-0833, 2021). A site's number counts its element's sites in the structure's order.", "At Au1 the isomer shift comes out as +1.88 mm/s.", "At Au2 the isomer shift comes out as +1.51 mm/s.", "By Löwdin's projections in the DFT code, Au1's d orbitals hold 9.76 electrons, and dxy + dx²−y² − (dxz + dyz)/2 − dz² is 0.00, with z along the axis of Vzz; Au2's d orbitals hold 9.73 electrons, and dxy + dx²−y² − (dxz + dyz)/2 − dz² is +0.02, with z along the axis of Vzz. These counts move charge from anions to cations, so they compare only between sites with like neighbours, and to about 0.03 electron. A positive imbalance makes Vzz more positive, but uneven p orbitals, which aren't counted, often outweigh it.", "The isomer shift is against a source in Pt, from the density at the nucleus by a straight line that is fitted to the measured shifts of 12 sites. It misses those by nearly a fifth of their range, so the shift isn't given as a value."]}, "run_times": {"this_property": ["r²SCAN single point with electric field gradients (6 atoms, 3,888 k-points): 3.2 min on 4 vCPUs (Intel Xeon).", "r²SCAN single point with electric field gradients on a coarser k-mesh as a check (6 atoms, 1,890 k-points): 62 s on 4 vCPUs (Intel Xeon).", "r²SCAN single point (6 atoms, 800 k-points): 22 s on 4 vCPUs (AMD EPYC).", "Together these used 18 vCPU-minutes."]}}